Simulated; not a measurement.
{"formula": "TiCrGe", "space_group": "I4/mmm", "property": "magnetic ordering temperature, exchange couplings and magnons", "method": {"name": "r²SCAN linear response, with a classical Monte Carlo", "program": "The DFT code and UppASD 6.0.2"}, "notes": ["The spins are turned slightly, with all the electrons free to relax, and the energy is mapped on E = −Σ J e·e over pairs of unit vectors, so a positive J favours parallel spins.", "The Curie–Weiss temperature is much rougher than an ordering temperature, and can have the wrong sign where couplings compete.", "A coupling's neighbours are the number of such pairs that an atom of its first site has, on average.", "The remaining notes are on the crystal's structure and ground state.", "r²SCAN puts the magnetic metals Cr, Fe and Co too low in energy beside many of their compounds, so one that has been made can seem unstable, most of all where that element is among its competing phases.", "r²SCAN can give a metal moments that are too large, or that the real one lacks, and can choose the wrong order.", "r²SCAN's large moments on Cr made several metals' volumes over 5% too large in our tests."], "caution": "Some of these results are doubtful; see the notes after them.", "values": {"neel_temperature_K": 1760, "mean_field_temperature_K": 2750, "curie_weiss_temperature_K": -2320, "model_keeps_the_order": true, "magnon_bandwidth_meV": 552, "fastest_magnon_speed_km_per_s": 150, "slowest_magnon_speed_km_per_s": 130, "mean_spins_with_what_they_induce_μB": {"Cr": 2.69}, "chief_couplings": [{"pair": "Cr–Cr", "distance_Å": 2.57, "neighbours": 4, "spins": "opposed", "J_meV": -160.9}, {"pair": "Cr–Cr", "distance_Å": 3.63, "neighbours": 2, "spins": "parallel", "J_meV": 8.1}, {"pair": "Cr–Cr", "distance_Å": 3.63, "neighbours": 2, "spins": "parallel", "J_meV": -1.8}, {"pair": "Cr–Cr", "distance_Å": 5.14, "neighbours": 4, "spins": "parallel", "J_meV": 7.7}, {"pair": "Cr–Cr", "distance_Å": 5.74, "neighbours": 8, "spins": "opposed", "J_meV": 2.8}, {"pair": "Cr–Cr", "distance_Å": 7.82, "neighbours": 8, "spins": "opposed", "J_meV": -2.9}]}, "structure": {"cell": {"a": 3.632, "c": 13.859}, "sites": [["Ti", "4e", 0, 0, 0.1776], ["Cr", "4c", 0, 0.5, 0], ["Ge", "4e", 0, 0, 0.3653]], "relaxed_in": "r²SCAN", "starting_structure": "a calculated one from the Alexandria database"}, "ground_state": {"method": "r²SCAN", "program": "dft", "energy_above_hull_meV_per_atom": 2, "magnetic_order": "antiferromagnetic"}, "notes_on_the_results": {"notes": ["The state that began with all its spins parallel has moments of quite other sizes, and lies 281 meV per spin above this order in r²SCAN, which is far less than in the model. So its spins don't follow the model, and none of these values can be relied on.", "In this calculation it is a metal.", "All of one atom's couplings add up to: Cr +712 meV. In such a sum each counts as positive where it favours this order. The model fades them out between 12 and 24 Å, and each sum is of the faded ones, though the chief couplings are given whole. In the model, parallel spins lie 656 meV per spin above this order, with the structure held.", "In the model this order is stable against every small turn, so no spiral, canting or other order lies lower.", "The magnons are from linear spin-wave theory without anisotropy. The higher magnons would be broadened by the electrons' spin flips.", "The response is on a k-mesh of 1,125 points, with a smearing of 0.1 eV.", "A metal's distant couplings converge slowly. In our test on 142 metals of up to 16 atoms, by the force theorem, a k-mesh 1.5 times as fine, with the couplings faded out by 36 Å, changed the mean-field temperature by a median 1%. It changed those stiffnesses and magnon speeds that we would give as values by a median 3%, and one in ten by over 14%, and it reversed the order's stability against small turns in 9 of the metals."]}, "run_times": {"this_property": ["r²SCAN single point (6 atoms, 243 k-points, spin-polarised, light settings): 13 s on 4 vCPUs (Intel Xeon).", "r²SCAN single point with exchange couplings (6 atoms, 1,125 k-points, spin-polarised): 19 min on 4 vCPUs (Intel Xeon).", "UppASD, classical Heisenberg Monte Carlo temperature scan with the model's ground state and spin waves (2 spins and 1,282 couplings per cell, supercells of some thousands of spins): 3.9 min on 4 vCPUs (AMD EPYC).", "Together these used 94 vCPU-minutes."]}}